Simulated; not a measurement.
{"formula": "Y2ScPd3", "space_group": "P-3m1", "property": "Bader charges", "method": {"name": "r²SCAN, with Bader's analysis of the density", "program": "our DFT code", "known_error": "In our tests on over 100 crystals, our DFT code's and VASP's mean charges of an element differed by 0.01 e in the median, and by about 0.3 e at most, in perchlorates, where our DFT code's match a calculation with all the electrons."}, "notes": ["Sites are numbered by element in the order of the structure's list, and are given only where an element's atoms differ by 0.05 e or more.", "A Bader charge is not an oxidation state: in a salt it's usually smaller, and in an alloy it also counts how the atoms share the space.", "Our own script averages the atoms' charges, and gives any maximum of the density on a bond between two like atoms of a non-metal or metalloid to those atoms.", "Electrons between the atoms, as in an electride, count as an atom's unless the density has a maximum there."], "values": {"mean_charges_e": {"Y": 1.66, "Sc": 1.57, "Pd": -1.63}, "charges_of_unlike_sites_e": {"Pd1": -1.59, "Pd2": -1.62, "Pd3": -1.68}, "mean_basin_volumes_Å3": {"Y": 15.1, "Sc": 11.7, "Pd": 26.6}}, "structure": {"cell": {"a": 4.852, "c": 11.944}, "sites": [["Y", "1a", 0, 0, 0], ["Y", "1b", 0, 0, 0.5], ["Y", "2d", "1/3", "2/3", 0.1728], ["Sc", "2d", "1/3", "2/3", 0.6633], ["Pd", "2c", 0, 0, 0.257], ["Pd", "2d", "1/3", "2/3", 0.4179], ["Pd", "2d", "1/3", "2/3", 0.9023]], "relaxed_in": "r²SCAN", "starting_structure": "a calculated one from the Alexandria database"}, "ground_state": {"method": "r²SCAN", "program": "our DFT code", "energy_above_hull_meV_per_atom": 44, "magnetic_order": "none"}, "run_times": {"this_property": ["Our DFT code, r²SCAN single point with Bader charges (12 atoms, 450 k-points): 55 s on 4 vCPUs (Intel Xeon)."]}}